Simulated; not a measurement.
{"formula": "Dy5Si3C", "space_group": "P6_3/mcm", "property": "phonon-limited electrical resistivity", "method": {"name": "An attempt at harmonic phonons and their coupling to the electrons by linear response in r²SCAN, without spin–orbit coupling", "program": "our DFT code", "known_error": "In our tests, several metals that have been made had an imaginary phonon in PBEsol, and of the 48 that didn't, three had one in r²SCAN."}, "notes": ["The remaining notes are on the crystal's structure and ground state.", "Dy is calculated as trivalent, with its 4f electrons held in the core, so their moment and levels are left out. Its PAW file is pslibrary's, regenerated with an added f projector that was set by agreement with VASP."], "structure": {"cell": {"a": 8.423, "c": 6.446}, "sites": [["Dy", "4d", "1/3", "2/3", 0], ["Dy", "6g", 0.2217, 0, 0.25], ["Si", "6g", 0.5891, 0, 0.25], ["C", "2b", 0, 0, 0]], "relaxed_in": "r²SCAN", "starting_structure": "a calculated one from the Materials Project"}, "values": {"resistivity_300K_microohm_cm": null}, "ground_state": {"method": "r²SCAN", "program": "our DFT code", "energy_above_hull_meV_per_atom": 45, "magnetic_order_without_4f_moments": "none"}, "notes_on_the_results": {"notes": ["No value is given. In r²SCAN it has an imaginary harmonic phonon, of 5.5i meV at q = (0.5, 0, 0) in the reciprocal axes of the cell that is given. The crystal may distort, or be held by its atoms' own motion, or the functional may be wrong. In that phonon, Si has 60% of the atoms' mean square displacement and Dy 39%. That displacement is 66% along c and 34% in the plane of a and b. Of the mean square motion between Si and its nearest neighbours (Dy), nearly all is across the bonds."]}, "run_times": {"this_property": ["Our DFT code, r²SCAN single point (18 atoms, 36 k-points): 9 s on 4 vCPUs (Intel Xeon).", "Our DFT code, r²SCAN single point (18 atoms, 288 k-points): 12 s on 16 vCPUs (Intel Xeon).", "Our DFT code, r²SCAN relaxation (18 atoms, 150 k-points, 2 steps): 11 s on 16 vCPUs (Intel Xeon).", "Our DFT code, r²SCAN DFPT electron–phonon coupling with its ground state, Boltzmann resistivity and Eliashberg equations, stopped early after an imaginary phonon (18 atoms, 6×6×6 k-mesh, 2×2×2 q-mesh): 6.2 min on 60 vCPUs (Intel Xeon).", "Together these used 6.3 vCPU-hours."]}}